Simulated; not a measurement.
{"formula": "Pb(IO3)2", "space_group": "Pbcn", "property": "orbital make-up of the electronic states", "method": {"name": "r²SCAN+rVV10, with Löwdin's projections of the states", "program": "our DFT code", "known_error": "In our tests on 61 crystals, our DFT code and VASP agreed within 0.05 eV on a centre and 1 point on a share nine times in ten, but another choice of orbitals often changes a share by 10 to 60% of itself, and typically moves a centre by 0.1 eV, or by 0.3 for an early metal's d and 0.7 for a metal's p."}, "notes": ["Our DFT code projects the states on free atoms' orbitals, made orthogonal by Löwdin's method, and our own script averages over energy, so counts and shares are approximate.", "A shell's centre is the mean energy of the middle 80% of its filled states, over all its element's atoms, and its marks are the means around their 10% and 90% points. Its count includes its share of the bonds, so a formally empty shell has one too.", "What a shell has below the lowest energy that is counted, as in the 2s bands of N, O and F, is left out, so its count can be short.", "Energies are from the valence-band top, and states are counted down to −12 eV, or −17 for Pb 6s. A shell may have gaps between its marks, so its centre is a mean and needn't be a level. Weight in a distant band can pull a mark far out, and the centre too.", "The shares of the highest filled and the lowest empty state are means over any states that are degenerate with them. Those within 0.3 eV can differ, since a flatter band nearby can outweigh that state.", "The rest of the states lies in shells that aren't named, such as most elements' outer s, or in no orbital, as between the atoms.", "These states are calculated without spin–orbit coupling, which would split I 5p and Pb 6p.", "The remaining notes are on the crystal's structure and ground state.", "The gap in r²SCAN+rVV10 is typically 20 to 30% too narrow, by our tests.", "With spin–orbit coupling a gap in r²SCAN+rVV10 is usually too narrow, so it needn't be nearer the real one than the gap without."], "caution": "The crystal's structure or ground state is in some doubt; see the notes after the results.", "structure": {"cell": {"a": 16.692, "b": 5.52, "c": 6.013}, "sites": [["Pb", "4c", 0, 0.2464, 0.25], ["I", "8d", 0.1625, 0.2445, 0.7028], ["O", "8d", 0.0695, 0.1024, 0.6037], ["O", "8d", 0.113, 0.4057, 0.9312], ["O", "8d", 0.2087, 0.0059, 0.3538]], "relaxed_in": "r²SCAN+rVV10", "starting_structure": "a calculated one from the Materials Project"}, "values": {"filled_shells": {"Pb 6s": {"electrons_per_atom": 1.9, "centre_eV": -4.96, "lower_mark_eV": -7.3, "upper_mark_eV": -0.4}, "Pb 6p": {"electrons_per_atom": 0.9, "centre_eV": -3.28, "lower_mark_eV": -6.7, "upper_mark_eV": -1.1}, "I 5p": {"electrons_per_atom": 2.2, "centre_eV": -5.18, "lower_mark_eV": -7.5, "upper_mark_eV": -2.2}, "O 2p": {"electrons_per_atom": 4.9, "centre_eV": -2.5, "lower_mark_eV": -6.0, "upper_mark_eV": -0.6}}, "shares_within_0.3_eV_of_the_valence_band_top_percent": {"O 2p": 75, "Pb 6s": 9, "I 5p": 5, "Pb 6p": 1, "the rest": 9}, "shares_within_0.3_eV_of_the_conduction_band_bottom_percent": {"I 5p": 48, "Pb 6p": 19, "O 2p": 17, "the rest": 16}, "shares_of_the_highest_filled_state_percent": {"O 2p": 79, "Pb 6s": 7, "I 5p": 6, "the rest": 8}, "shares_of_the_lowest_empty_state_percent": {"I 5p": 48, "Pb 6p": 20, "O 2p": 16, "the rest": 17}}, "ground_state": {"method": "r²SCAN+rVV10", "program": "our DFT code", "energy_above_hull_meV_per_atom": 0, "magnetic_order": "none"}, "notes_on_the_results": {"notes": ["The remaining notes are on the crystal's structure and ground state.", "The ground state's band edges weren't searched for again with spin–orbit coupling, so its gap with that may be too wide."]}, "run_times": {"this_property": ["Our DFT code, r²SCAN+rVV10 single point with density of states (36 atoms, 60 k-points, 360-point k-mesh for the density of states): 2.0 min on 16 vCPUs (AMD EPYC)."]}}